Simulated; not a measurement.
{"formula": "RbDyS2", "space_group": "R-3m", "property": "Seebeck coefficient against doping and temperature", "of": {"carriers": "electrons"}, "method": {"name": "Boltzmann equation at a constant relaxation time, on HSE06's bands without spin–orbit coupling, as our own script fitted them to its levels and r²SCAN's", "program": "Our DFT code and BoltzTraP2 26.3.1", "known_error": "In our only tests with gaps over 1 eV in r²SCAN, on three oxides and TiCoSb, whose gaps reach 2.2 eV, it fell short of all 14 measured coefficients, typically by a third. Those tests were with spin–orbit coupling."}, "notes": ["BoltzTraP2 interpolated the bands from 222 k-points that symmetry leaves distinct, and misses further points near the edges by about 1 meV.", "Each mass is that of one parabolic band with as many electrons and the same conductivity or Seebeck coefficient.", "The values without an axis are for grains of all orientations side by side.", "While one sign of carrier conducts, the coefficient depends on how the relaxation time changes with energy, and not on its length. The second set of values has scattering in proportion to the density of states, which in doped crystals missed measurements by more, nearly always falling short, and sometimes had the wrong sign.", "The highest power factor is sought among the dopings of 10¹⁷ to 10²¹ per cm³ that give the coefficient the carriers' own sign, and leave the Fermi level within 0.5 eV of the gap.", "Doping only moves the Fermi level in the static crystal's bands, which is crude at 10²¹ per cm³. Phonon drag and polarons are left out, and whether the crystal can be so doped or so heated isn't calculated.", "The remaining notes are on the crystal's structure and ground state.", "Dy is calculated as trivalent, with its 4f electrons held in the core, so their moment and levels are left out. Its PAW file is pslibrary's, regenerated with an added f projector that was set by agreement with VASP.", "The gap in r²SCAN+rVV10 is usually too narrow, but the 4f levels that are left out, above all Pr's and Tb's, can really lie inside a wide gap, and make the real one narrower still."], "caution": "Some of these results are doubtful; see the notes after them.", "values": {"net_doping_per_cm3": [1e+18, 1e+19, 1e+20, 1e+21], "seebeck_coefficient_microvolt_per_K": {"300 K": [-526, -330, -149, -40], "600 K": [-617, -420, -228, -78], "900 K": [-672, -474, -279, -112]}, "seebeck_coefficient_with_scattering_by_density_of_states_microvolt_per_K": {"300 K": [-476, -281, -110, -21], "600 K": [-567, -370, -182, -44], "900 K": [-619, -421, -228, -69]}, "seebeck_coefficient_by_axis_microvolt_per_K": {"a": {"300 K": [-527, -330, -149, -41], "600 K": [-619, -421, -230, -82], "900 K": [-675, -477, -283, -117]}, "c": {"300 K": [-524, -328, -146, -36], "600 K": [-613, -415, -223, -67], "900 K": [-661, -463, -268, -92]}}, "conductivity_over_relaxation_time_1e18_per_ohm_m_s": {"300 K": [0.054, 0.54, 5.3, 48], "600 K": [0.052, 0.52, 5.2, 48], "900 K": [0.051, 0.51, 5.0, 46]}, "conductivity_over_relaxation_time_by_axis_1e18_per_ohm_m_s": {"a": {"300 K": [0.06, 0.6, 6.0, 55], "600 K": [0.059, 0.59, 5.8, 55], "900 K": [0.057, 0.57, 5.7, 54]}, "c": {"300 K": [0.042, 0.42, 4.1, 35], "600 K": [0.04, 0.4, 3.9, 33], "900 K": [0.037, 0.37, 3.7, 31]}}, "fermi_level_above_the_conduction_band_bottom_eV": {"300 K": [-0.09, -0.03, 0.05, 0.26], "600 K": [-0.24, -0.12, 0.01, 0.25], "900 K": [-0.41, -0.23, -0.04, 0.24]}, "conductivity_mass_in_electron_masses": {"300 K": [0.52, 0.52, 0.53, 0.58], "600 K": [0.54, 0.54, 0.54, 0.59], "900 K": [0.56, 0.56, 0.56, 0.61]}, "seebeck_mass_in_electron_masses": {"300 K": [1.3, 1.3, 1.3, 1.3], "600 K": [1.3, 1.3, 1.3, 1.4], "900 K": [1.3, 1.3, 1.3, 1.4]}, "highest_power_factor_over_relaxation_time_1e10_W_per_m_K2_s": {"300 K": 12, "600 K": 33, "900 K": 59}, "doping_at_that_power_factor_per_cm3": {"300 K": 1e+20, "600 K": 4e+20, "900 K": 7e+20}, "seebeck_coefficient_at_that_power_factor_microvolt_per_K": {"300 K": -131, "600 K": -136, "900 K": -135}, "gap_of_these_bands_eV": 3.19}, "structure": {"cell": {"a": 4.036, "c": 22.828}, "sites": [["Rb", "3a", 0, 0, 0], ["Dy", "3b", 0, 0, 0.5], ["S", "6c", 0, 0, 0.2312]], "relaxed_in": "r²SCAN+rVV10", "starting_structure": "a measured one from the Crystallography Open Database"}, "ground_state": {"method": "r²SCAN+rVV10", "program": "our DFT code", "energy_above_hull_meV_per_atom": 0, "magnetic_order_without_4f_moments": "none"}, "notes_on_the_results": {"notes": ["The bands are r²SCAN's, corrected by a fit to HSE06's own levels at 58 k-points. Near the edges the fit misses a point that is left out of it by about 1 meV, on average.", "The bands have a gap of 3.19 eV, against a gap of 2.64 eV in r²SCAN. The 4f electrons of Dy are held in the core. That leaves out their moments, which would scatter the carriers, and their levels, which may lie in the gap and trap them.", "Within 0.3 eV of their bottom, the conduction bands have minima at the zone-boundary point k = (0, 0.5, 1) (3 valleys). Here k is in the reciprocal axes of the conventional cell. Valleys with a barrier of under 15 meV between them count as one.", "These bands leave out spin–orbit coupling, which our DFT code can't give with the PAW files that we made to hold 4f in the core. It would change the coefficient wherever it splits or moves a band's edge. In VASP's r²SCAN, the bands have a gap of 2.60 eV with it, and a gap of 2.66 eV without."]}, "run_times": {"this_property": ["Our DFT code, r²SCAN single point, 2 runs (4 atoms): 5 s (100 k-points) and 6 s (432 k-points) on 4 vCPUs (AMD EPYC).", "Our DFT code, r²SCAN single point with band energies, 7 runs (4 atoms, 100 k-points): from 4 s (bands at 10 k-points) to 10 s (bands at 123 k-points) on 4 vCPUs (AMD EPYC), summing to 45 s.", "Gaussian-process model of a hybrid's correction to the bands, 3 runs: 1 s each on 4 vCPUs (Intel Xeon), summing to 3 s.", "Our DFT code, HSE06 single point with band energies, 2 runs (4 atoms, 50 k-points, light settings): 58 s (bands at 20 k-points) and 67 s (bands at 28 k-points) on 16 vCPUs (AMD EPYC).", "BoltzTraP2, band interpolation and Boltzmann transport (4 atoms, 4 bands, 222 irreducible k-points): 5 s on 4 vCPUs (Intel Xeon).", "BoltzTraP2, band interpolation and search for valleys (4 atoms, 4 bands, 222 irreducible k-points): 4 s on 4 vCPUs (Intel Xeon).", "Together these used 38 vCPU-minutes."]}}